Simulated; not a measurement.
{"property": "how strain changes a point defect's energies", "host": "θ-phase CuAl2", "formula": "CuAl2", "defect": "Cd on a site of Cu", "symbol": "Cd_Cu", "method": "Plane-wave PAW DFT, in a supercell of 96 sites with 6×6×6 k-points, Methfessel–Paxton smearing of 0.2 eV and the defect's own symmetry, at 0 K and without vibrations, dispersion or spin–orbit coupling. It started on that site and was rattled and relaxed, and no other site was searched. PBEsol relaxed the atoms to 0.005 eV/Å without strain, and to 0.01 at each strain of the series. r²SCAN and RPBE each moved the atoms again, without strain. Each method has its own lattice and elastic constants, and its cutoff's middle is 390 eV in PBEsol, 450 eV in r²SCAN and 390 eV in RPBE. Each relaxed cell was searched for lower electronic states of that symmetry. A strained one starts from the unstrained structure and magnetic order, so another form may come lower under strain. Dipoles come from the stress less the perfect supercell's, averaged over the defect's own symmetry.", "known_error": "On about 4×4×4 k-points the main method (PBEsol, or RPBE in Fe, Co and Ni) missed 63 measured volumes of solutes and vacancies in elemental metals by just over 25% of their mean size on average, with every clear sign right, which narrowly fails a mark that was set beforehand. It was worst in iron and for both vacancies that were checked, whose contractions came out about twice the measured ones. No compound was checked. The series' departures from straight lines depend on the k-mesh, and are unsure.", "definitions": "Strain and stress are positive in tension. The conventional cell's a lies along x and its b in the plane of x and y, and tensors are listed as xx, yy, zz, yz, xz and xy. The elastic dipole is minus the formation energy's slope in the strain, with the atoms' chemical potentials fixed. The relaxation volume is that energy's slope in the pressure, where 1 Å³ is 6.24 meV/GPa. It's the crystal's change of volume at a fixed number of sites. An atom's listed neighbours are only its nearest, and may leave out bonds that are over about a tenth longer. Under biaxial strain the crystal is a film on the named plane with a free face, and under uniaxial stress a bar along the named direction with free sides, both by linear elasticity.", "notes": ["In this host the slopes under biaxial strain or uniaxial stress may depend on the k-mesh. In three of eight repeats on a finer k-mesh in non-cubic metals, a single defect's slope under biaxial strain or uniaxial stress moved by 12 to 17%, while its volume held."], "host_crystal": {"space_group": "I4/mcm", "a_b_c_Å": {"PBEsol": [5.999, 5.999, 4.818], "r²SCAN": [6.001, 6.001, 4.8], "RPBE": [6.107, 6.107, 4.913]}, "volume_per_atom_Å3": {"PBEsol": 14.45, "r²SCAN": 14.4, "RPBE": 15.27}, "bulk_modulus_GPa": {"PBEsol": 109, "r²SCAN": 114, "RPBE": 94}, "elastic_constants_in_PBEsol_GPa": {"C11": 186, "C12": 78, "C13": 65, "C33": 194, "C44": 33, "C66": 54}}, "structure_in_PBEsol": {"point_group_within_0.04_Å": "422", "in_words": "One Cd has 2 Cu at 2.46 Å and 8 Al at 2.71 Å, and lies on a site of Cu, which in the perfect crystal has 10 neighbours at a mean 2.53 Å.", "nearest_atoms_Å": ["Cd 0.00 0.00 0.00", "Cu 0.00 0.00 2.46", "Cu 0.00 0.00 -2.46", "Al 2.17 -0.99 1.29", "Al 2.17 0.99 -1.29", "Al 0.99 2.17 1.29", "Al -2.17 0.99 1.29", "Al -0.99 -2.17 1.29", "Al 0.99 -2.17 -1.29", "Al -0.99 2.17 -1.29", "Al -2.17 -0.99 -1.29"]}, "Bader_charges_and_volumes_in_PBEsol": "Cd -1.36 e and 22.9 Å³; the perfect host's Al +0.90 e and 11.9 Å³; the perfect host's Cu -1.81 e and 19.5 Å³", "elastic_dipole_eV": {"PBEsol": [8.6, 8.6, 10.8, 0.0, 0.0, 0.0], "r²SCAN": [9.3, 9.3, 11.8, 0.0, 0.0, 0.0], "RPBE": [8.1, 8.1, 10.5, 0.0, 0.0, 0.0]}, "relaxation_volume_Å3": {"PBEsol": 13.7, "r²SCAN": 14.3, "RPBE": 15.1}, "slopes_of_the_formation_energy": {"meV_per_%_of_biaxial_strain": {"(0 0 1)": {"PBEsol": -99, "r²SCAN": -105, "RPBE": -94}}, "meV_per_%_of_strain_under_uniaxial_stress": {"[1 0 0]": {"PBEsol": -32, "r²SCAN": -33, "RPBE": -30}}}, "agreement_of_the_methods": "Each of the defect's volumes and slopes has 3 methods. Of the 3 that aren't close to zero, they agree on every sign, and their range is a median 9% of the largest size.", "series_in_PBEsol": {"hydrostatic_pressure": {"volume_change_%": [-1.5, 0.0, 1.5], "pressure_GPa": [1.69, 0.0, -1.58], "defect": {"change_in_formation_energy_meV": [143, 0, -138], "mean_distance_from_Cd_to_its_2_nearest_Cu_Å": [2.452, 2.465, 2.478]}}, "biaxial_strain_on_(0 0 1)": {"strain_%": [-2.0, -1.0, 0.0, 1.0, 2.0], "stress_GPa": [-4.53, -2.26, 0.0, 2.13, 4.16], "volume_change_per_unit_strain": 1.33, "defect": {"change_in_formation_energy_meV": [225, 105, 0, -94, -183], "mean_distance_from_Cd_to_its_2_nearest_Cu_Å": [2.492, 2.479, 2.465, 2.451, 2.437]}}, "uniaxial_stress_along_[1 0 0]": {"strain_%": [-1.0, 0.0, 1.0], "stress_GPa": [-1.43, 0.0, 1.45], "volume_change_per_unit_strain": 0.44, "defect": {"change_in_formation_energy_meV": [34, 0, -30], "mean_distance_from_Cd_to_its_2_nearest_Cu_Å": [2.469, 2.465, 2.46]}}}, "run_times": ["PBEsol relaxation, in the DFT code (96 atoms): 15 s on 32 vCPUs (Intel Xeon).", "PBEsol relaxation and search for lower states of the perfect supercell, in the DFT code (96 atoms): 37 s on 32 vCPUs (AMD EPYC).", "PBEsol relaxation and search for lower states, in the DFT code (96 atoms): 194 s on 32 vCPUs (Intel Xeon).", "PBEsol relaxations and searches for lower states under strain of the perfect supercell, in the DFT code, 3 runs (96 atoms): 70 to 139 s each on 32 vCPUs (AMD EPYC).", "PBEsol relaxations and searches for lower states under strain, in the DFT code, 3 runs (96 atoms): 303 to 834 s each on 32 vCPUs (AMD EPYC 9755, Intel Xeon).", "r²SCAN relaxation and search for lower states of the perfect supercell, in the DFT code (96 atoms): 51 s on 32 vCPUs (AMD EPYC).", "r²SCAN relaxation and search for lower states, in the DFT code (96 atoms): 283 s on 32 vCPUs (Intel Xeon).", "RPBE relaxation and search for lower states of the perfect supercell, in the DFT code (96 atoms): 33 s on 32 vCPUs (AMD EPYC).", "RPBE relaxation and search for lower states, in the DFT code (96 atoms): 102 s on 32 vCPUs (AMD EPYC)."]}